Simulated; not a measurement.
{"formula": "RbPrSe2", "space_group": "R-3m", "property": "electronic permittivity and Born charges", "method": {"name": "HSE06 perturbation theory, with the ions held, on the structure from r²SCAN+rVV10", "program": "our DFT code", "known_error": "In our tests of HSE06 on 19 crystals without moments, the electronic permittivity was typically 2% from the measured one, and at worst 35% too low, but no tested crystal had 4f in the core."}, "notes": ["The indices and the reflectance, at normal incidence, hold well below the gap and above the vibrations, and the polarisability is by Clausius and Mossotti's relation. A single permittivity is a mean over directions, and the single index and the reflectance follow from the mean electronic permittivity. The principal indices are listed lowest first, and the birefringence is their spread.", "Tensors have x along a and y in the plane of a and b, and a Born tensor is that of the atom at its site's listed position, with a row for each direction of the field.", "The structure's stability wasn't tested in HSE06.", "The remaining notes are on the crystal's structure and ground state.", "Pr is calculated as trivalent, with its 4f electrons held in the core, so their moment and levels are left out. Its PAW file is pslibrary's, regenerated with an added f projector that was set by agreement with VASP.", "The gap in r²SCAN+rVV10 is usually too narrow, but the 4f levels that are left out, above all Pr's and Tb's, can really lie inside a wide gap, and make the real one narrower still."], "caution": "Some of these results are doubtful; see the notes after them.", "values": {"electronic_permittivity": 4.86, "refractive_index": 2.21, "principal_refractive_indices": [2.022, 2.291, 2.291], "birefringence": 0.269, "reflectance_below_the_gap": 0.141, "electronic_polarisability_Å3_per_formula_unit": 17.6, "electronic_permittivity_tensor": [[5.25, 0, 0], [0, 5.25, 0], [0, 0, 4.09]], "born_charges_e": [{"site": "Rb", "mean": 1.29, "tensor": [[1.03, 0, 0], [0, 1.03, 0], [0, 0, 1.81]]}, {"site": "Pr", "mean": 3.63, "tensor": [[4.47, 0, 0], [0, 4.47, 0], [0, 0, 1.94]]}, {"site": "Se", "mean": -2.46, "tensor": [[-2.75, 0, 0], [0, -2.75, 0], [0, 0, -1.88]]}]}, "structure": {"cell": {"a": 4.37, "c": 23.75}, "sites": [["Rb", "3a", 0, 0, 0], ["Pr", "3b", 0, 0, 0.5], ["Se", "6c", 0, 0, 0.2351]], "relaxed_in": "r²SCAN+rVV10", "starting_structure": "a measured one from the Crystallography Open Database"}, "ground_state": {"method": "r²SCAN+rVV10", "program": "our DFT code", "energy_above_hull_meV_per_atom": 0, "magnetic_order_without_4f_moments": "none"}, "notes_on_the_results": {"notes": ["The field's k-mesh was a little too coarse. So HSE06's response is corrected by two thirds of the change that r²SCAN shows from that mesh to a converged one, since HSE06's electronic permittivity changed by about that share in our tests. Uncorrected, the mean electronic permittivity is 4.75."]}, "run_times": {"this_property": ["Our DFT code, HSE06 single point (4 atoms, 32 k-points): 12 s on 16 vCPUs (AMD EPYC).", "Our DFT code, HSE06 DFPT permittivity and Born charges with their ground state (4 atoms, 32 k-points): 3.0 min on 16 vCPUs (AMD EPYC).", "Our DFT code, r²SCAN DFPT permittivity and Born charges with their ground state, 2 runs (4 atoms): 56 s (32 k-points) and 1.8 min (108 k-points, 256-point k-mesh for the field's response in a reduced basis, 400-point k-mesh for the sum of the electric susceptibility) on 4 vCPUs.", "Together these used 63 vCPU-minutes."]}}